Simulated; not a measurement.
{"formula": "Cu4HfSe4", "space_group": "I-42m", "property": "large polarons", "method": {"name": "r²SCAN, by Fröhlich's model and Feynman's solution of it, from the band masses, the Born charges and the vibrations at Γ", "program": "dft", "known_error": "In our tests on six simple semiconductors and halides, the electrons' coupling lay within 20% of the value that follows from measurements in five (listed by Devreese, arXiv:cond-mat/0004497) and was half of it in CuCl (whose measured phonon we took from memory), and holes, edges of d or f bands and compounds of Pb, Bi or Po weren't tested."}, "notes": ["Spin–orbit coupling is left out. Where an edge is made of the levels of Hf or Se, other than s levels, it can change that carrier's mass severalfold, and the other values change with the mass.", "Masses are in electron masses, at the polar phonons' energy from each band edge, and α is the Fröhlich coupling. The model leaves out short-range forces, which can trap a carrier whatever its α.", "The remaining notes are on the crystal's structure and ground state.", "r²SCAN puts Cu's and Ag's filled d levels too high, so such a compound's gap is typically 0.6 to 1.1 eV too narrow, and can close."], "values": {"electron_frohlich_coupling": 0.187, "electron_polaron_binding_meV": 4.5, "electron_polaron_mass_m_e": 0.31, "hole_frohlich_coupling": 0.352, "hole_polaron_binding_meV": 8.4, "hole_polaron_mass_m_e": 1.1, "mean_longitudinal_polar_phonon_meV": 24}, "structure": {"cell": {"a": 5.704, "c": 11.436}, "sites": [["Cu", "4c", 0, 0.5, 0], ["Cu", "4e", 0, 0, 0.2449], ["Hf", "2a", 0, 0, 0], ["Se", "8i", 0.2446, 0.2446, 0.3729]], "relaxed_in": "r²SCAN", "starting_structure": "a calculated one from the Alexandria database"}, "ground_state": {"method": "r²SCAN", "program": "dft", "energy_above_hull_meV_per_atom": 48, "magnetic_order": "none"}, "notes_on_the_results": {"notes": ["ε∞ is 8.20 and ε₀ is 9.25, and 1/ε∞ − 1/ε₀, as a mean over directions, is 0.0139. The longitudinal polar modes that screen most lie between 12 and 34 meV.", "Electrons, at Γ: the conductivity mass is 0.30, and α uses ⟨√m⟩² = 0.31. Summed over the polar modes, α is 0.19, and with a mean phonon of 24 meV the length √(ħ/2mω) is 22.6 Å. The polaron is bound by 4.5 meV, and its mass is 0.31.", "Holes, at Γ: the conductivity mass is 1.0, and α uses ⟨√m⟩² = 1.1, over 2 bands. Summed over the polar modes, α is 0.35, and with a mean phonon of 24 meV the length √(ħ/2mω) is 12.1 Å. The polaron is bound by 8.4 meV, and its mass is 1.1. By direction and band, the masses run from about 0.29 to 5.6 or more, so one mass stands for them only roughly."]}, "run_times": {"this_property": ["r²SCAN DFPT Γ-point phonons, permittivity and Born charges with their ground state (9 atoms, 75 k-points, further k-points of its own for the field's response): 2.5 min on 4 vCPUs (Intel Xeon Platinum 8124M).", "r²SCAN single point with band energies (9 atoms, 75 k-points, bands at 49 k-points): 20 s on 4 vCPUs (AMD EPYC).", "Together these used 11 vCPU-minutes."]}}